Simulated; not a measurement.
{"formula": "NaNpW2O8", "space_group": "I-4", "property": "relaxed structure and formation energy", "method": {"name": "r²SCAN+U (U = 1 eV on Np and 3 eV on W)", "program": "dft", "known_error": "On 18 oxides and halides of Np and Pu in our tests, each left out of the fit of its elements' energies, it missed measured formation enthalpies by 0.04 eV per atom on average, but, partly against estimated enthalpies, it put some halides 0.05 to 0.27 too low."}, "notes": ["A learned potential took the relaxation's first steps, and DFT finished it. No distortion of lower symmetry was looked for, except any that an order of spins or orbitals brings, so the crystal may be unstable against one.", "The values with spin–orbit coupling rest on a further run, with no atom moved and the spins started along c. All the others leave it out.", "The hull is built from a list of measured and predicted phases of these elements, in the same method. Most of those were relaxed by a learned potential and then loosely by DFT, which in a few left the potential's cell as it was.", "The energies of the metals with a U, and of O₂, F₂ and Cl₂, each have a shift that is fitted to measured formation enthalpies.", "A label such as W1 counts that element's sites, in the structure's order.", "The formation energy is relative to bcc Na, Np's fitted energy, W's fitted energy and O₂'s fitted energy.", "Our list of phases has no other structure of this formula, so none was compared.", "The moments on neptunium are the spins alone, without the orbital moment, which opposes the spin and is usually as large or larger. The real moments on neptunium, and their order, may be quite different, or they may vanish.", "Neptunium has no stable isotope, so this crystal is radioactive.", "The formation energy isn't corrected for spin–orbit coupling.", "In our tests on NpO₂ and PuO₂, the gap in r²SCAN+U was 0.9 to 1.4 eV too narrow (against the measured gaps in McCleskey et al., J. Appl. Phys. 113, 013515, 2013).", "With spin–orbit coupling a gap in r²SCAN+U is usually too narrow, so it needn't be nearer the real one than the gap without.", "r²SCAN+U can choose the wrong magnetic order, or give one to a crystal that really has none."], "caution": "Some of these results are doubtful; see the notes after them.", "values": {"formation_energy_eV_per_atom": -2.593, "energy_above_hull_meV_per_atom": 0, "band_gap_eV": 1.72, "gap_is_direct": false, "least_direct_gap_eV": 1.79, "density_g_per_cm3": 7.73, "volume_Å3_per_atom": 13.54, "magnetic_order": "ferromagnetic", "kind_of_order_is_decided_in_this_method": false, "net_moment_μB_per_formula_unit": 4.0, "band_gap_with_spin_orbit_eV": 1.41, "dimensions_of_bonding": 3, "is_polar": false, "nearest_neighbours_Å": {"W–O": 1.79, "Np–O": 2.46, "Na–O": 2.5}, "neighbours": {"Na": "8 O (4 at 2.50 and 4 at 2.55 Å) [NaO₈ triangular dodecahedron]", "Np": "8 O (4 at 2.46 and 4 at 2.50 Å) [NpO₈ triangular dodecahedron]", "W1": "4 O at 1.79 Å [WO₄ tetrahedron]", "W2": "4 O at 1.79 Å [WO₄ tetrahedron, angles 107 to 115°]", "O1": "1 W at 1.79 Å, 1 Np at 2.46 Å and 1 Na at 2.55 Å", "O2": "1 W at 1.79 Å, 1 Np at 2.50 Å and 1 Na at 2.50 Å"}, "shortest_distances_of_other_pairs_Å": {"Na–W": 3.76, "Np–W": 3.76, "Na–Np": 3.91, "W–W": 3.91}, "lowest_mixture_of_other_formulas": [{"formula": "NaW2O6", "space_group": "I4/mmm", "share_of_atoms": 0.75, "formation_energy_eV_per_atom": -2.223, "structure_is_from": "the Materials Project"}, {"formula": "NpO2", "space_group": "Fm-3m", "share_of_atoms": 0.25, "formation_energy_eV_per_atom": -3.662, "structure_is_from": "the Materials Project"}], "energy_above_that_mixture_meV_per_atom": -10}, "structure": {"cell": {"a": 5.324, "c": 11.463}, "sites": [["Na", "2a", 0, 0, 0], ["Np", "2c", 0, 0.5, 0.25], ["W", "2b", 0, 0, 0.5], ["W", "2d", 0, 0.5, 0.75], ["O", "8g", 0.1472, 0.236, 0.4122], ["O", "8g", 0.1558, 0.7376, 0.8337]], "relaxed_in": "r²SCAN+U (U = 1 eV on Np and 3 eV on W)", "before_relaxation": {"source": "a calculated one from the Open Quantum Materials Database", "space_group": "I-4", "cell": {"a": 5.285, "c": 11.388}, "sites": [["Na", "2a", 0, 0, 0], ["Np", "2c", 0, 0.5, 0.25], ["W", "2b", 0, 0, 0.5], ["W", "2d", 0, 0.5, 0.75], ["O", "8g", 0.1553, 0.2374, 0.4119], ["O", "8g", 0.1585, 0.74, 0.8358]]}}, "notes_on_the_results": {"notes": ["The lowest orders that were compared lie within 1 meV per magnetic atom of each other, so in this method the crystal would order only below about 10 K, if at all, unless other pairs of spins couple more strongly.", "Through its 8 O, Na shares edges with 4 Np, and corners with 8 W. Through its 8 O, Np shares edges with 4 Na, and corners with 8 W. Through its 4 O, each W shares corners with 4 Na and 4 Np.", "The magnetic order is undecided, since the lowest states are too close to rank with confidence.", "The gap depends on the order: in r²SCAN+U and on the same k-points, another state, with opposed spins and no net moment, has a gap that is 0.15 eV wider.", "An order of the f orbitals strains the crystal by up to 0.4% and shifts atoms by up to 0.02 Å, which is averaged out in the structure that is given. Before that averaging, Np has 8 O at 2.44 to 2.50 Å.", "Occupations of the f and d shells' natural orbitals, out of 1 for each spin, with U = 1 eV on Np and 3 eV on W: Np, majority 0.99 × 2, 0.98 × 2, 0.04, 0.03, 0.02 and minority 0.04, 0.02 × 5, 0.01; W1, majority 0.38 × 3, 0.37, 0.36 and minority 0.37 × 3, 0.35 × 2; W2, majority 0.38, 0.37 × 3, 0.36 and minority 0.38, 0.37 × 2, 0.36, 0.34. These 5f orbitals are found without spin–orbit coupling, which would mix them, so the real states are combinations of them.", "The electrons with a U may settle in several states, and this is the lowest that a search found in this cell. The orbitals with a U have less symmetry than the starting structure, and the atoms were free to follow.", "The band gap is indirect, from Γ to the zone-boundary point k = (0, 0, 1). Both edges of the gap belong to the majority spin. The least direct gap within one spin lies at Γ. Here k is in the reciprocal axes of the conventional cell."]}, "run_times": {"relaxation_and_ground_state": ["The learned potential PET-OMat, first guess at the structure, which DFT may not use (12 atoms): 10 s on 4 vCPUs (AMD EPYC).", "r²SCAN+U single point, 12 runs (spin-polarised): from 18 s (12 atoms, 32 k-points, light settings) to 89 s (12 atoms, 60 k-points) on 4 vCPUs (Intel Xeon), summing to 9.6 min.", "r²SCAN+U single point, 4 runs (24 atoms, spin-polarised): from 25 s (30 k-points, light settings) to 2.8 min (128 k-points) on 16 vCPUs (Intel Xeon), summing to 4.4 min.", "r²SCAN+U search for the lowest filling of the orbitals, 3 runs (12 atoms, 16 k-points, spin-polarised, light settings): 56 s to 2.3 min each on 4 vCPUs (Intel Xeon), summing to 4.3 min.", "r²SCAN+U relaxation, 5 runs (12 atoms, spin-polarised): from 65 s (60 k-points, 4 steps) to 2.1 min (245 k-points, 2 steps) on 16 vCPUs (Intel Xeon), summing to 8.2 min.", "r²SCAN+U single point with band energies, 2 runs (12 atoms, 256 k-points, spin-polarised): 49 s (bands at 18 k-points) and 96 s (bands at 123 k-points) on 16 vCPUs (Intel Xeon).", "r²SCAN+U single point with band energies (12 atoms, 36 k-points, bands at 15 k-points, spin-polarised): 1.9 min on 4 vCPUs (Intel Xeon).", "r²SCAN+U+SOC single point with band energies, 2 runs (12 atoms, 36 k-points): 78 s (bands at 15 k-points) and 3.5 min (with a search for the band edges over many further k-points) on 16 vCPUs (Intel Xeon).", "Together these used 6.4 vCPU-hours."]}}